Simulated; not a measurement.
{"formula": "Y3Hf3TaN8", "space_group": "R-3m", "property": "band gap", "method": {"name": "HSE06, without phonons or spin–orbit coupling, but for the values that name the coupling", "program": "dft", "known_error": "In our tests HSE06 closed several narrow gaps, of up to 0.3 eV, and an optical one of 0.75 eV. A zero can also be false where the real crystal has a lower symmetry."}, "notes": ["The calculation keeps the crystal's symmetry, so it could miss a gap that needs orbitals or charges to order, or atoms to pair."], "values": {"band_gap_eV": 0.0, "band_gap_with_spin_orbit_eV": 0.0}, "structure": {"cell": {"a": 6.466, "c": 16.511}, "sites": [["Y", "9d", 0.5, 0, 0.5], ["Hf", "9e", 0.5, 0, 0], ["Ta", "3a", 0, 0, 0], ["N", "6c", 0, 0, 0.2577], ["N", "18h", 0.1587, 0.8413, 0.0708]], "relaxed_in": "r²SCAN", "starting_structure": "a calculated one from the Alexandria database"}, "ground_state": {"method": "r²SCAN", "program": "dft", "energy_above_hull_meV_per_atom": 48, "band_gap_eV": 0.0, "band_gap_with_spin_orbit_eV": 0.0, "magnetic_order": "none"}, "notes_on_the_results": {"notes": ["When HSE06 is made self-consistent with spin–orbit coupling, there is still no gap."]}, "run_times": {"this_property": ["HSE06 single point with band energies (15 atoms, 108 k-points, bands at 8 k-points): 62 s on 16 vCPUs (AMD EPYC).", "HSE06 single point (15 atoms, 108 k-points): 24 s on 16 vCPUs (AMD EPYC).", "r²SCAN+SOC single point with band energies (15 atoms, 5×5×5 k-mesh, with a search for the band edges over many further k-points): 25 s on 16 vCPUs (AMD EPYC).", "HSE06+SOC single point with band energies (15 atoms, 108 k-points, bands at 2 k-points): 3.9 min on 32 vCPUs (AMD EPYC).", "Together these used 2.5 vCPU-hours."]}}